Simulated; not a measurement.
{"material": "amorphous SiO₂/largely crystalline HfO₂ with an oxide layer of 75% Ta and 25% Pm", "family": "dipole layers between amorphous silica and largely crystalline hafnia", "design": {"dopant": "Pm", "codopant": "Ta", "share": 75}, "added_cations_1e14_per_cm2": {"Pm": 1.81, "Ta": 5.44}, "method": "Learned potentials made this structure. NEP89 quenched the two films, and PET-MAD relaxed them, and then, with every mass set to 25 u, melted the middle of the stack at 5000 K, held it at 3200 K for 4.5 ps, cooled it to 1400 K in 9 ps and then to 100 K, and relaxed it. r²SCAN in our DFT code at 500 eV (PAW, Γ point, dipole correction) then relaxed it for up to 12 steps, towards 0.12 eV/Å. Atoms tagged 0 stayed where the potentials put them, and those tagged 2 moved as one body. The undoped stacks' and crystalline oxides' values were calculated beforehand in our DFT code, with the same PAW files. A threshold shift is the vacuum step of a blank, which is the same stack with a layer of HfO₂, less this stack's. The learned potential is poor for open 4f shells, so it melted La in place of Pm, and only the DFT relaxation tells the two apart. There Pm is trivalent, with its 4f electrons held in the core, so their levels are left out of the gap.", "check_against_measurements": "This method missed its check: for six elements, differences between mean shifts were 0.32 V off, where 0.25 was allowed and predicting no change gives 0.44. That supports a large change's direction, and not its size. The other quantities are unchecked. No measured shift was compared for Pm.", "limits": "There is no silicon channel, gate metal or fixed charge, and the layer was put at the interface by hand. The potentials have no explicit long-range electrostatics. PET-MAD's energies favour large dipoles more than r²SCAN's do, so it probably exaggerates differences between layers. The slab's free faces can set its gap. The melt's height is fixed by an assumed volume for each oxide, which the added thickness mostly repeats.", "note": "This is one small glass. Its step scatters from glass to glass by 0.6 to 1.2 V, depending on the layer, so only the mean of many is a prediction. A state's shares are as our DFT code divides it among the atoms, and another division would give other shares.", "caution": "Some of these results are doubtful; see the notes after them.", "zero_of_the_shifts": "The blank only adds HfO₂ to HfO₂, which should shift nothing, yet its vacuum step lies 0.26 ± 0.05 V from that of the stack with no layer, for an unknown cause. So the zero of these shifts is unsure by about that much, and those from the blank were mostly more negative than the measured ones. This layer's mean shift is negative from the blank and positive from the stack with no layer, so the calculation doesn't show which way it moves a threshold.", "threshold_shift_of_all_cells_V": {"mean": -0.23, "standard_error": 0.068, "cells": 128, "mean_from_the_stack_with_no_layer": 0.035}, "r2SCAN": {"vacuum_step_hafnia_less_silica_eV": -1.775, "slab_gap_eV": 3.988, "highest_filled_state_shares": {"Si": 0.04, "O": 0.95, "Hf": 0.0, "Ta": 0.0, "Pm": 0.01}, "lowest_empty_state_shares": {"Si": 0.01, "O": 0.4, "Hf": 0.28, "Ta": 0.31, "Pm": 0.0}, "threshold_shift_V": -0.317, "largest_force_left_eV_per_angstrom": 0.295, "dopants": {"Pm": {"effective_coordination_number": 5.51, "oxygen_bond_angstrom": 2.393, "share_of_its_oxygens_on_Si": 0.5, "share_of_its_oxygens_on_Hf": 0.3}, "Ta": {"effective_coordination_number": 4.82, "oxygen_bond_angstrom": 1.937, "share_of_its_oxygens_on_Si": 0.36, "share_of_its_oxygens_on_Hf": 0.46}}, "Si_O_Si_bridges": 41, "oxygens_on_one_Si": 14, "O_O_bonds": 0}, "structure_from_the_learned_potentials": {"cell_angstrom": [10.5, 10.5, 30.0], "elements": "Si O Si Si Si O O O O Si O O Si O O O O O Si O O Si O O Si Si O Si O Si O O O O Si O O Si O Si O O O Si Si O Si Si Si O Si O O O Si O O O O O O O O Si O O O O O Si O O O Hf Hf Hf Hf Hf Hf O Hf O Hf O O O O O Hf Hf O O O O Hf O O O Hf O O O O O Hf O O O O Hf Hf Hf Hf O O O O O O O O Hf O Hf O O O Hf O O O O Hf O O O O Hf O Hf O O Hf O O O O O Ta Ta Ta Pm O O Ta Ta Pm O O Ta O O O O O O O O O O", "tags": "11110110001110111110001100100110001001000111100100111100011001000011011112122121111121212221122221111212121121221211221111211221112211222222122211111111111111111111111111", "positions_angstrom": [[9.497, 8.584, 12.159], [9.211, 8.116, 10.586], [5.624, 9.432, 11.826], [2.684, 7.898, 9.496], [8.864, 7.868, 6.547], [9.497, 10.208, 12.152], [0.107, 4.928, 12.009], [5.533, 2.681, 6.884], [7.373, 4.471, 6.244], [2.384, 2.802, 9.1], [0.519, 0.966, 14.551], [9.217, 3.446, 10.363], [5.857, 6.572, 11.196], [10.433, 10.126, 8.775], [3.259, 9.399, 9.339], [8.635, 1.009, 10.002], [8.493, 7.876, 13.192], [3.197, 1.611, 9.836], [8.165, 7.353, 9.612], [9.747, 3.645, 5.596], [7.304, 3.575, 8.688], [9.928, 2.061, 5.976], [5.026, 7.916, 11.751], [0.488, 8.166, 12.634], [4.35, 5.27, 9.004], [6.373, 3.944, 7.395], [2.345, 7.661, 11.044], [0.784, 9.171, 7.763], [3.167, 4.187, 8.885], [1.019, 2.108, 13.546], [0.031, 2.333, 12.306], [6.188, 0.344, 5.866], [8.029, 0.079, 7.711], [1.421, 7.861, 8.449], [0.095, 3.56, 11.215], [2.064, 2.247, 7.637], [4.922, 0.519, 8.218], [6.884, 1.978, 13.8], [10.311, 8.581, 6.626], [8.949, 4.845, 6.377], [3.718, 6.763, 9.084], [0.593, 9.019, 15.268], [8.775, 1.015, 20.985], [8.602, 4.376, 9.24], [4.048, 0.274, 9.561], [1.906, 10.106, 7.08], [2.13, 1.106, 6.503], [8.25, 0.478, 11.478], [5.07, 1.144, 6.718], [5.334, 5.141, 7.736], [2.097, 8.307, 12.5], [4.789, 0.08, 11.001], [7.125, 9.791, 11.368], [8.394, 5.784, 9.981], [7.746, 10.481, 6.105], [3.649, 1.097, 5.92], [9.071, 6.394, 5.872], [5.14, 5.295, 10.442], [6.598, 5.998, 12.482], [9.815, 1.931, 7.605], [0.899, 1.515, 5.505], [5.367, 9.802, 13.39], [9.45, 4.824, 7.934], [9.256, 0.728, 8.543], [8.181, 7.773, 8.032], [7.981, 8.925, 5.665], [2.516, 1.977, 12.967], [7.716, 1.656, 12.444], [8.751, 1.072, 5.388], [0.433, 0.027, 15.873], [6.621, 7.458, 10.036], [1.189, 3.191, 10.079], [5.078, 6.305, 16.661], [7.059, 9.134, 24.183], [7.157, 5.02, 20.45], [8.809, 6.549, 23.084], [5.306, 1.298, 23.081], [3.488, 5.096, 20.488], [5.307, 6.547, 23.085], [10.363, 3.444, 18.945], [7.415, 4.202, 16.23], [5.399, 0.628, 17.177], [8.712, 2.296, 19.376], [0.13, 6.215, 18.973], [1.806, 10.428, 24.552], [7.386, 0.494, 18.811], [0.062, 5.141, 22.605], [3.221, 6.153, 18.741], [0.058, 9.136, 24.184], [1.807, 6.548, 23.088], [0.054, 10.39, 22.6], [1.787, 1.078, 20.848], [1.846, 6.326, 20.922], [3.555, 10.385, 22.597], [0.058, 3.884, 24.186], [7.058, 2.411, 22.794], [1.805, 2.734, 24.609], [5.333, 5.866, 20.916], [8.964, 7.354, 19.216], [2.55, 5.494, 15.935], [8.844, 3.809, 20.805], [8.809, 7.985, 24.611], [8.534, 8.934, 20.415], [5.307, 10.426, 24.554], [6.849, 10.115, 20.569], [0.058, 7.666, 22.793], [7.401, 3.412, 14.4], [3.537, 0.769, 15.202], [8.805, 10.427, 24.558], [3.593, 10.297, 20.407], [8.809, 1.298, 23.083], [3.558, 9.134, 24.182], [10.497, 10.118, 20.456], [1.807, 7.988, 24.612], [5.234, 9.06, 20.448], [7.605, 2.43, 17.439], [7.059, 10.384, 22.598], [3.557, 7.66, 22.796], [7.59, 5.949, 18.706], [8.868, 6.328, 20.945], [5.292, 1.1, 20.847], [5.44, 2.316, 18.456], [0.057, 2.418, 22.791], [1.584, 2.239, 19.054], [1.826, 9.072, 20.697], [7.058, 7.661, 22.794], [8.804, 5.176, 24.555], [1.792, 7.704, 19.168], [6.742, 3.198, 19.708], [7.237, 9.019, 16.639], [5.308, 2.734, 24.608], [3.554, 5.133, 22.602], [0.103, 4.828, 20.458], [4.229, 3.91, 18.997], [7.055, 5.135, 22.6], [3.556, 2.411, 22.794], [5.305, 5.175, 24.558], [3.556, 3.882, 24.185], [8.809, 2.735, 24.611], [1.805, 1.3, 23.08], [1.015, 3.453, 14.499], [5.308, 7.985, 24.608], [7.058, 3.882, 24.183], [1.807, 5.177, 24.564], [2.701, 9.793, 12.705], [3.255, 9.24, 18.622], [1.943, 3.479, 17.332], [0.189, 6.109, 15.243], [3.626, 10.271, 16.991], [3.868, 0.711, 13.444], [0.789, 4.357, 16.066], [6.101, 7.754, 14.983], [2.655, 7.454, 13.796], [3.52, 1.308, 18.767], [1.545, 7.394, 15.383], [3.932, 5.086, 17.252], [8.723, 5.571, 13.242], [9.453, 0.252, 16.53], [5.315, 1.995, 13.405], [7.544, 0.316, 16.776], [7.542, 5.957, 15.386], [4.096, 8.841, 16.013], [1.82, 7.665, 17.143], [7.171, 0.902, 14.997], [9.488, 4.067, 16.394], [10.431, 1.017, 19.032], [1.659, 0.31, 16.916], [5.375, 3.683, 16.837], [0.014, 8.727, 18.915], [1.893, 3.747, 20.429]]}, "structure_after_r2SCAN": {"cell_angstrom": [10.5, 10.5, 30.0], "elements": "Si O Si Si Si O O O O Si O O Si O O O O O Si O O Si O O Si Si O Si O Si O O O O Si O O Si O Si O O O Si Si O Si Si Si O Si O O O Si O O O O O O O O Si O O O O O Si O O O Hf Hf Hf Hf Hf Hf O Hf O Hf O O O O O Hf Hf O O O O Hf O O O Hf O O O O O Hf O O O O Hf Hf Hf Hf O O O O O O O O Hf O Hf O O O Hf O O O O Hf O O O O Hf O Hf O O Hf O O O O O Ta Ta Ta Pm O O Ta Ta Pm O O Ta O O O O O O O O O O", "tags": "11110110001110111110001100100110001001000111100100111100011001000011011112122121111121212221122221111212121121221211221111211221112211222222122211111111111111111111111111", "positions_angstrom": [[9.421, 8.55, 12.125], [9.196, 8.147, 10.532], [5.592, 9.427, 11.766], [2.682, 7.894, 9.47], [8.864, 7.868, 6.547], [9.342, 10.172, 12.203], [0.092, 4.829, 12.112], [5.533, 2.681, 6.884], [7.373, 4.471, 6.244], [2.384, 2.802, 9.1], [0.626, 0.542, 14.304], [9.236, 3.436, 10.362], [5.819, 6.564, 11.182], [10.433, 10.126, 8.775], [3.267, 9.391, 9.339], [8.654, 1.014, 9.99], [8.433, 7.742, 13.088], [3.178, 1.603, 9.836], [8.162, 7.333, 9.601], [9.747, 3.645, 5.596], [7.304, 3.575, 8.688], [9.928, 2.061, 5.976], [4.971, 7.921, 11.654], [0.433, 8.184, 12.574], [4.35, 5.27, 9.004], [6.373, 3.944, 7.395], [2.27, 7.604, 10.979], [0.784, 9.171, 7.763], [3.167, 4.187, 8.885], [0.926, 1.944, 13.576], [0.004, 2.232, 12.29], [6.188, 0.344, 5.866], [8.029, 0.079, 7.711], [1.421, 7.861, 8.449], [0.1, 3.502, 11.25], [2.064, 2.247, 7.637], [4.922, 0.519, 8.218], [6.82, 2.059, 13.628], [10.311, 8.581, 6.626], [8.949, 4.845, 6.377], [3.718, 6.763, 9.084], [0.381, 8.649, 15.202], [8.866, 0.685, 20.542], [8.615, 4.364, 9.244], [4.031, 0.278, 9.545], [1.906, 10.106, 7.08], [2.13, 1.106, 6.503], [8.182, 0.473, 11.426], [5.07, 1.144, 6.718], [5.334, 5.141, 7.736], [2.036, 8.293, 12.403], [4.741, 0.113, 11.006], [7.065, 9.784, 11.237], [8.416, 5.771, 10.0], [7.746, 10.481, 6.105], [3.649, 1.097, 5.92], [9.071, 6.394, 5.872], [5.132, 5.273, 10.441], [6.48, 6.038, 12.537], [9.815, 1.931, 7.605], [0.899, 1.515, 5.505], [5.356, 9.768, 13.321], [9.45, 4.824, 7.934], [9.256, 0.728, 8.543], [8.181, 7.773, 8.032], [7.981, 8.925, 5.665], [2.454, 2.018, 13.053], [7.613, 1.731, 12.253], [8.751, 1.072, 5.388], [0.449, -0.296, 15.678], [6.617, 7.403, 10.019], [1.2, 3.185, 10.102], [5.205, 5.624, 16.124], [7.188, 8.807, 23.734], [7.275, 4.692, 20.03], [8.938, 6.222, 22.635], [5.436, 0.971, 22.633], [3.617, 4.781, 20.06], [5.436, 6.22, 22.636], [10.559, 3.166, 18.267], [7.162, 4.311, 16.15], [5.505, 0.249, 16.894], [8.821, 1.989, 18.854], [0.256, 5.813, 18.336], [1.935, 10.102, 24.104], [7.512, 0.242, 18.411], [0.191, 4.814, 22.156], [3.342, 5.798, 18.313], [0.187, 8.809, 23.735], [1.936, 6.221, 22.64], [0.184, 10.063, 22.151], [1.952, 0.763, 20.461], [1.918, 6.006, 20.461], [3.685, 10.058, 22.149], [0.187, 3.557, 23.737], [7.188, 2.084, 22.345], [1.934, 2.407, 24.16], [5.466, 5.566, 20.485], [9.073, 6.998, 18.672], [2.389, 5.186, 15.702], [9.056, 3.487, 20.249], [8.938, 7.658, 24.162], [8.618, 8.574, 19.875], [5.436, 10.099, 24.105], [6.994, 9.798, 20.133], [0.188, 7.34, 22.345], [7.296, 3.49, 14.231], [3.587, 0.556, 15.044], [8.935, 10.1, 24.109], [3.727, 9.947, 20.016], [8.938, 0.972, 22.634], [3.687, 8.807, 23.733], [10.583, 9.775, 20.03], [1.937, 7.661, 24.163], [5.384, 8.734, 20.114], [7.535, 2.236, 17.123], [7.189, 10.057, 22.149], [3.686, 7.333, 22.347], [7.625, 5.568, 18.211], [9.028, 6.012, 20.421], [5.418, 0.79, 20.394], [5.557, 1.938, 18.158], [0.186, 2.091, 22.342], [1.773, 1.876, 18.655], [1.919, 8.757, 20.29], [7.188, 7.334, 22.346], [8.934, 4.849, 24.106], [1.96, 7.407, 18.744], [6.85, 2.885, 19.422], [7.351, 8.816, 16.138], [5.437, 2.407, 24.159], [3.683, 4.806, 22.153], [0.262, 4.526, 19.954], [4.335, 3.536, 18.704], [7.184, 4.808, 22.151], [3.686, 2.084, 22.346], [5.435, 4.848, 24.109], [3.686, 3.556, 23.736], [8.938, 2.408, 24.162], [1.934, 0.973, 22.631], [0.64, 3.051, 14.765], [5.437, 7.658, 24.16], [7.187, 3.555, 23.734], [1.937, 4.85, 24.116], [2.671, 9.761, 12.565], [3.447, 8.841, 18.305], [2.235, 3.201, 17.07], [0.051, 5.769, 15.105], [3.746, 9.911, 16.656], [3.836, 0.708, 13.268], [0.536, 4.137, 16.25], [6.135, 7.501, 14.61], [2.59, 7.35, 13.632], [3.622, 0.915, 18.394], [1.423, 7.059, 15.11], [3.851, 4.573, 16.859], [8.67, 5.451, 13.222], [9.504, 0.144, 16.307], [5.24, 2.02, 13.278], [7.574, 0.105, 16.362], [7.661, 5.951, 15.214], [4.346, 8.527, 15.71], [2.062, 7.491, 16.74], [7.204, 0.883, 14.693], [9.194, 4.054, 16.355], [10.564, 0.744, 18.701], [1.718, -0.058, 16.687], [5.239, 3.16, 16.504], [0.144, 8.346, 18.516], [1.977, 3.431, 20.011]]}, "notes_on_the_results": {"known_limit": "Where our DFT code holds a lanthanide's 4f shell in the core, it uses pslibrary's PAW files with an added f projector. That projector was set by agreement with VASP, so a repeat in VASP isn't wholly independent. "}, "run_times": ["melt and quench of 2 cells with the learned potential PET-MAD, 64 runs (170 atoms): 2,063 to 6,745 s each on 4 vCPUs (AMD EPYC, Intel Xeon).", "r²SCAN relaxation in our DFT code, 128 runs (170 atoms): 132 to 729 s each on 16 vCPUs (AMD EPYC, Intel Xeon).", "HSE06 single point in our DFT code, 4 runs (170 atoms): 686 to 1,830 s each on 16 vCPUs (AMD EPYC, Intel Xeon)."]}